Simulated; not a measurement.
{"formula": "LaCoIrGe2", "space_group": "I-4m2", "property": "Mössbauer parameters", "of": {"nucleus": "193Ir"}, "method": {"name": "r²SCAN", "program": "dft", "known_error": "These runs use the DFT code's usual PAW data, as the ground state did."}, "notes": ["The hyperfine field rests on the calculated magnetic order, leaves out its orbital and dipolar parts, which can be as large, and isn't given as a value. It has hardly been tested at this nucleus, and may be several times off.", "Spin–orbit coupling is left out, which can move the gradients at and beside Ir. In our tests it moved some heavy elements' by next to nothing, and Bi's in Bi₂Se₃ by over half.", "The gradients are those of the magnetic state, whose order, uneven filling of the orbitals or slight distortion can give a site a gradient or an asymmetry that the structure's symmetry forbids.", "The remaining notes are on the crystal's structure and ground state.", "r²SCAN puts the magnetic metals Cr, Fe and Co too low in energy beside many of their compounds, so one that has been made can seem unstable, most of all where that element is among its competing phases."], "caution": "The crystal's structure or ground state is in some doubt; see the notes after the results.", "structure": {"cell": {"a": 4.219, "c": 10.268}, "sites": [["La", "2a", 0, 0, 0], ["Co", "2c", 0, 0.5, 0.25], ["Ir", "2d", 0, 0.5, 0.75], ["Ge", "4e", 0, 0, 0.3667]], "relaxed_in": "r²SCAN", "starting_structure": "a calculated one from the Alexandria database"}, "values": {"sites": {"Ir": {"isomer_shift_mm_per_s": 0.01, "quadrupole_splitting_mm_per_s": -0.25, "Vzz_1e21_V_per_m2": -1.61, "asymmetry": 0.03, "Vzz_axis": "along c", "contact_hyperfine_field_T": null}}}, "ground_state": {"method": "r²SCAN", "program": "dft", "energy_above_hull_meV_per_atom": 26, "magnetic_order": "antiferromagnetic"}, "notes_on_the_results": {"notes": ["The parameters are for atoms at rest. Velocities are for the γ ray of 73 keV. The splitting has the sign of eQVzz, for the ground level's tabulated quadrupole moment Q of +751 mb (Stone, IAEA, INDC(NDS)-0833, 2021).", "At Ir, a coarser mesh of k-points changes the quadrupole splitting by 0.03 mm/s.", "At Ir the calculation gives a contact hyperfine field of size 7.3 T.", "By Löwdin's projections in the DFT code, Ir's d orbitals hold 8.11 electrons, and dxy + dx²−y² − (dxz + dyz)/2 − dz² is −0.13, with z along the axis of Vzz. These counts move charge from anions to cations, so they compare only between sites with like neighbours, and to about 0.03 electron. A positive imbalance makes Vzz more positive, but uneven p orbitals, which aren't counted, often outweigh it.", "The isomer shift is against Ir metal, from the density at the nucleus by a straight line that is fitted to the measured shifts of 7 sites. So few sites make the known error itself unsure, and five of them are complex ions, which we calculated in salts of our own choice.", "The remaining notes are on the crystal's structure and ground state.", "Only some starts reach its moments, and DFT often gives such a metal moments that the real one lacks, so this one's may not be real."]}, "run_times": {"this_property": ["r²SCAN single point with electric field gradients (10 atoms, 2,160 k-points, spin-polarised): 73 s on 16 vCPUs (Intel Xeon).", "r²SCAN single point with electric field gradients on a coarser k-mesh as a check (10 atoms, 1,024 k-points, spin-polarised): 64 s on 16 vCPUs (Intel Xeon).", "r²SCAN single point (10 atoms, 576 k-points, spin-polarised): 70 s on 16 vCPUs (AMD EPYC).", "Together these used 55 vCPU-minutes."]}}